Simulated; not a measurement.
{"formula": "CuCr2O6", "space_group": "P-1", "property": "lattice thermal conductivity", "of": {"temperature_K": 300}, "method": {"name": "harmonic phonons by finite displacements in r²SCAN+U", "program": "Our DFT code for the forces and phonopy 4.13 for the interpolation, with our own scripts for the force constants and sums", "known_error": "In our tests of r²SCAN, 11 of 136 crystals with a measured structure had an imaginary mode, and in 7 crystals whose lowest mode was at 20i to 73i cm⁻¹, VASP's lay within 9 cm⁻¹ of it."}, "notes": ["Wavevectors q are in the reciprocal axes of the conventional cell.", "The remaining notes are on the crystal's structure and ground state.", "r²SCAN binds monovalent Cu in oxides too weakly against divalent Cu and the metal, by about 0.1 eV for each Cu atom in our test against measurement. So it makes Cu₂O unstable against CuO and Cu, though the real one is stable.", "A non-collinear magnetic order, of which none was calculated, may be lower.", "r²SCAN+U can choose the wrong magnetic order, or give one to a crystal that really has none."], "caution": "The crystal's structure or ground state is in some doubt; see the notes after the results.", "values": {"conductivity_W_per_m_K": null}, "structure": {"cell": {"a": 3.662, "b": 4.996, "c": 6.368, "alpha": 78.21, "beta": 86.43, "gamma": 73.92}, "sites": [["Cu", "1a", 0, 0, 0], ["Cr", "2i", 0.2128, 0.529, 0.6783], ["O", "2i", 0.0969, 0.8363, 0.7451], ["O", "2i", 0.2572, 0.5134, 0.3852], ["O", "2i", 0.3102, 0.2513, 0.8837]], "relaxed_in": "r²SCAN+U (U = 1 eV on Cr)", "starting_structure": "a guess, made by putting other elements into another crystal's structure, and relaxing or resizing it with learned potentials"}, "ground_state": {"method": "r²SCAN+U", "program": "our DFT code", "energy_above_hull_meV_per_atom": 75, "magnetic_order": "ferrimagnetic", "kind_of_order_is_decided_in_this_method": false}, "notes_on_the_results": {"notes": ["No conductivity was calculated, since the Boltzmann equation needs every phonon to be real.", "There are imaginary modes at 1 of the 8 wavevectors that were calculated. The lowest calculated mode is 42i cm⁻¹ at q = (1/2, 1/2, 0). It has 59% of its kinetic energy on Cu and 38% on O. Cu moves furthest. So the crystal would distort at 0 K, unless zero-point motion prevents it. Heat can make such a structure stable, which harmonic phonons can't show.", "The remaining notes are on the crystal's structure and ground state.", "The magnetic order is undecided, since the lowest states are too close to rank with confidence.", "The gap depends on the order: in r²SCAN+U and on the same k-points, another state, with opposed spins and no net moment, has a gap that is 0.11 eV wider.", "The crystal has moments on Cu, which has no U, and in our tests on such compounds the gap in r²SCAN+U was typically a third of HSE06's."]}, "run_times": {"this_property": ["Our DFT code, r²SCAN+U single point, 136 runs (spin-polarised): from 23 s (9 atoms, 576 k-points) to 1.7 min (18 atoms, 288 k-points) on 16 vCPUs (AMD EPYC), summing to 2.3 h.", "Our DFT code, PBEsol+U single point, 4 runs (9 atoms, spin-polarised): from 9 s (60 k-points, light settings) to 15 s (105 k-points) on 4 vCPUs (AMD EPYC), summing to 48 s.", "Our DFT code, PBEsol+U single point, 2 runs (9 atoms, spin-polarised): 12 s (350 k-points) and 16 s (480 k-points) on 16 vCPUs (AMD EPYC).", "Our DFT code, PBEsol+U search for the lowest filling of the orbitals, 2 runs (9 atoms, 24 k-points, spin-polarised, light settings): 6 to 17 s each on 4 vCPUs (AMD EPYC).", "Our DFT code, PBEsol+U relaxation (9 atoms, 160 k-points, spin-polarised, 8 steps): 20 s on 16 vCPUs (AMD EPYC).", "Our DFT code, PBEsol+U single point with band energies, 3 runs (9 atoms, 350 k-points, spin-polarised): from 12 s (bands at 67 k-points) to 25 s (bands at 593 k-points) on 16 vCPUs (AMD EPYC), summing to 49 s.", "Our DFT code, PBEsol+U DFPT permittivity and Born charges with their ground state (9 atoms, 350 k-points, further k-points of its own for the field's response, spin-polarised): 91 s on 16 vCPUs (AMD EPYC).", "phonopy, phonon spectrum and thermal properties from given force constants (9 atoms): 4 s on 4 vCPUs (AMD EPYC).", "phonopy, phonon density of states from given force constants (9 atoms): 3 s on 4 vCPUs (AMD EPYC).", "Together these used 38 vCPU-hours."]}}